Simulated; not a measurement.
{"formula": "La2Cu5Ga3", "space_group": "Ibam", "property": "Bader charges", "method": {"name": "r²SCAN, with Bader's analysis of the density", "program": "our DFT code", "known_error": "In our tests on over 100 crystals, our DFT code's and VASP's mean charges of an element differed by 0.01 e in the median, and by about 0.3 e at most, in perchlorates, where our DFT code's match a calculation with all the electrons."}, "notes": ["Sites are numbered by element in the order of the structure's list, and are given only where an element's atoms differ by 0.05 e or more.", "A Bader charge is not an oxidation state: in a salt it's usually smaller, and in an alloy it also counts how the atoms share the space.", "Our own script averages the atoms' charges, and gives any maximum of the density on a bond between two like atoms of a non-metal or metalloid to those atoms.", "Electrons between the atoms, as in an electride, count as an atom's unless the density has a maximum there."], "structure": {"cell": {"a": 9.714, "b": 11.992, "c": 6.187}, "sites": [["La", "8j", 0.2406, 0.1259, 0], ["Cu", "4a", 0, 0, 0.25], ["Cu", "8g", 0, 0.2618, 0.25], ["Cu", "8j", 0.1321, 0.3812, 0], ["Ga", "4b", 0.5, 0, 0.25], ["Ga", "8j", 0.1175, 0.8703, 0]], "relaxed_in": "r²SCAN", "starting_structure": "a calculated one from the Alexandria database"}, "values": {"mean_charges_e": {"La": 1.53, "Cu": -0.46, "Ga": -0.26}, "charges_of_unlike_sites_e": {"Cu1": -0.48, "Cu2": -0.37, "Cu3": -0.54, "Ga1": -0.16, "Ga2": -0.3}, "mean_basin_volumes_Å3": {"La": 21.9, "Cu": 16.5, "Ga": 18.0}}, "ground_state": {"method": "r²SCAN", "program": "our DFT code", "energy_above_hull_meV_per_atom": 50, "magnetic_order": "none"}, "run_times": {"this_property": ["Our DFT code, r²SCAN single point with Bader charges (20 atoms, 288 k-points): 21 s on 16 vCPUs (AMD EPYC)."]}}